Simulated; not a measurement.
{"formula": "Sr6Cr2RuO12", "space_group": "P-1", "property": "orbital make-up of the electronic states", "method": {"name": "r²SCAN+U (U = 1 eV on Cr), with Löwdin's projections of the states", "program": "our DFT code", "known_error": "In our tests on eleven compounds of Cr to Ni, VASP's U, which acts on other orbitals than our DFT code's, gave the d states 1 to 9 points more of the valence edge, in one made the lowest empty state another band's, and moved the d states' centre up by up to 0.4 eV and the anion's p down by up to 0.6 in the five where those were compared, while another choice of orbitals often changes a share by 10 to 60% of itself."}, "notes": ["Our DFT code projects the states on free atoms' orbitals, made orthogonal by Löwdin's method, and our own script averages over energy, so counts and shares are approximate.", "A shell's centre is the mean energy of the middle 80% of its filled states, over all its element's atoms, and its marks are the means around their 10% and 90% points. Its count includes its share of the bonds, so a formally empty shell has one too.", "What a shell has below the lowest energy that is counted, as in the 2s bands of N, O and F, is left out, so its count can be short.", "Energies are from the valence-band top, and states are counted down to −12 eV. A shell may have gaps between its marks, so its centre is a mean and needn't be a level. Weight in a distant band can pull a mark far out, and the centre too.", "The U lowers the filled states of the shell that it acts on and raises the empty ones, so these figures depend on its size.", "The shares of the highest filled and the lowest empty state are means over any states that are degenerate with them. Those within 0.3 eV can differ, since a flatter band nearby can outweigh that state.", "The rest of the states lies in shells that aren't named, such as most elements' outer s, or in no orbital, as between the atoms. Most metals' empty p shells aren't projected on, so their neighbours' counts and shares take in part of that weight.", "The empty d shell of Sr is projected on for the shares, and not for the counts.", "The d shell of Sr is wide enough to take in part of the neighbours' states, so its weight in the filled states can be too high.", "The remaining notes are on the crystal's structure and ground state.", "r²SCAN+U can choose the wrong magnetic order, or give one to a crystal that really has none.", "With a U, an order of the d orbitals can distort a crystal far more than it really does."], "caution": "The crystal's structure or ground state is in some doubt; see the notes after the results.", "structure": {"cell": {"a": 5.44, "b": 6.847, "c": 8.564, "alpha": 112.11, "beta": 107.66, "gamma": 90.34}, "sites": [["Sr", "2i", 0.1168, 0.7134, 0.2432], ["Sr", "2i", 0.2139, 0.2904, 0.4359], ["Sr", "2i", 0.4521, 0.7078, 0.9033], ["Cr", "2i", 0.3363, 0.9993, 0.6634], ["Ru", "1a", 0, 0, 0], ["O", "1b", 0, 0, 0.5], ["O", "1f", 0.5, 0, 0.5], ["O", "2i", 0.0522, 0.3176, 0.1057], ["O", "2i", 0.1731, 0.0003, 0.8347], ["O", "2i", 0.28, 0.6843, 0.5631], ["O", "2i", 0.328, 0.0004, 0.1685], ["O", "2i", 0.3859, 0.316, 0.7736]], "relaxed_in": "r²SCAN+U (U = 1 eV on Cr)", "starting_structure": "a guess, made by putting other elements into another crystal's structure, and relaxing or resizing it with learned potentials"}, "values": {"filled_shells": {"Cr 3d": {"electrons_per_atom": 4.0, "centre_eV": -2.98, "lower_mark_eV": -5.3, "upper_mark_eV": -0.2}, "Ru 4d": {"electrons_per_atom": 5.6, "centre_eV": -4.68, "lower_mark_eV": -6.7, "upper_mark_eV": -0.7}, "O 2p": {"electrons_per_atom": 5.1, "centre_eV": -2.84, "lower_mark_eV": -5.4, "upper_mark_eV": -1.1}}, "shares_within_0.3_eV_of_the_valence_band_top_percent": {"Cr 3d": 50, "O 2p": 41, "Sr 4d": 4, "Ru 4d": 1, "the rest": 3}, "shares_within_0.3_eV_of_the_conduction_band_bottom_percent": {"Cr 3d": 53, "O 2p": 34, "Ru 4d": 5, "Sr 4d": 4, "the rest": 4}, "shares_of_the_highest_filled_state_percent": {"O 2p": 51, "Cr 3d": 45, "Sr 4d": 1, "Ru 4d": 1, "the rest": 2}, "shares_of_the_lowest_empty_state_percent": {"Cr 3d": 48, "O 2p": 33, "Ru 4d": 10, "Sr 4d": 5, "the rest": 4}, "other_spins_edge_below_the_valence_band_top_eV": 0.48, "other_spins_edge_above_the_conduction_band_bottom_eV": 2.06, "top_and_bottom_have_opposite_spins": false}, "ground_state": {"method": "r²SCAN+U", "program": "our DFT code", "energy_above_hull_meV_per_atom": 6, "magnetic_order": "ferrimagnetic", "kind_of_order_is_decided_in_this_method": false}, "notes_on_the_results": {"notes": ["The remaining notes are on the crystal's structure and ground state.", "The crystal's relaxation began in space group C2/m with 21 atoms in the primitive cell, and didn't keep that symmetry.", "The magnetic order is undecided, since the lowest states are too close to rank with confidence.", "The electrons with a U may settle in several states, and this is the lowest that a search found in this cell.", "The crystal has moments on Ru, which has no U, and in our tests on such compounds so narrow a gap in r²SCAN+U was typically a seventh of HSE06's.", "The ground state leaves out spin–orbit coupling, which is strong on Ru, and can change or remove the moments, and with them the order and any gap."]}, "run_times": {"this_property": ["Our DFT code, r²SCAN+U single point with density of states, 2 runs (21 atoms, 120 k-points, 792-point k-mesh for the density of states, spin-polarised): 3.2 to 7.8 min each on 16 vCPUs (AMD EPYC).", "Of these, the runs added for the analysis of the shells (methods run: r²SCAN+U) used 2.1 vCPU-hours.", "Of these, the runs added for the analysis of the band edges (methods run: r²SCAN+U) used 51 vCPU-minutes.", "A calculation may also rest on runs that weren't added for it."]}}